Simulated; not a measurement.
{"formula": "Mg2Ir3P", "space_group": "R-3m", "property": "plasma frequency and Fermi velocity", "method": {"name": "r²SCAN", "program": "The DFT code and BoltzTraP2 26.3.1", "known_error": "In our tests on 28 metals, its plasma frequencies missed the measured ones by 13% in the median and were mostly too high, most of all in the magnets Fe and FeSn, at 1.7 and 2.6 times the measured."}, "notes": ["BoltzTraP2 interpolated the bands from 670 irreducible k-points. The sums over the Fermi surface are at 300 K, without spin–orbit coupling. The plasma frequency is Drude's, unscreened. All electrons are taken to have one mean free path λ, which isn't calculated. Correlations that make electrons heavier are left out."], "values": {"plasma_frequency_eV": 3.32, "rms_fermi_velocity_1e5_m_per_s": 4.08, "resistivity_times_mean_free_path_1e-16_ohm_m2": 19.0, "lowest_plasma_frequency_eV": 2.81, "highest_plasma_frequency_eV": 4.15, "resistivity_times_mean_free_path_along_best_axis_1e-16_ohm_m2": 13.3, "resistivity_times_mean_free_path_along_worst_axis_1e-16_ohm_m2": 24.3}, "structure": {"cell": {"a": 5.373, "c": 10.936}, "sites": [["Mg", "6c", 0, 0, 0.375], ["Ir", "9d", 0.5, 0, 0.5], ["P", "3a", 0, 0, 0]], "relaxed_in": "r²SCAN", "starting_structure": "a calculated one from the Alexandria database"}, "ground_state": {"method": "r²SCAN", "program": "dft", "energy_above_hull_meV_per_atom": 24, "magnetic_order": "none"}, "notes_on_the_results": {"notes": ["The plasma frequency is 2.81 eV in the ab plane and 4.15 along c, with a root mean square of 3.32. On their own k-mesh, these sums have 0.38 states per eV and atom at the Fermi level.", "The resistivity times λ is 24.3 × 10⁻¹⁶ Ω m² in the ab plane and 13.3 along c, with a harmonic mean of 19.0."]}, "run_times": {"this_property": ["r²SCAN single point with band energies, 4 runs (6 atoms, 8×8×8 k-mesh): from 14 s (bands at 116 k-points) to 18 s (bands at 320 k-points) on 4 vCPUs (AMD EPYC), summing to 62 s.", "r²SCAN single point with band energies (6 atoms, 8×8×8 k-mesh, bands at 670 k-points): 9 s on 16 vCPUs (AMD EPYC).", "BoltzTraP2, band interpolation and Boltzmann transport, 3 runs (6 atoms, 5 bands): from 5 s (116 irreducible k-points) to 6 s (670 irreducible k-points) on 4 vCPUs, summing to 17 s.", "Together these used 7.7 vCPU-minutes."]}}